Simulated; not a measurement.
{"formula": "MgZrWO6", "space_group": "P4_2nm", "property": "lattice thermal conductivity", "of": {"temperature_K": 300}, "method": {"name": "the phonons' Boltzmann equation with three-phonon, four-phonon and isotope scattering, and wave-like tunnelling between branches, on forces from r²SCAN", "program": "The DFT code, phono3py 4.13 and FourPhonon 1.3, with our own scripts for the force constants", "known_error": "In our test of r²SCAN near 300 K on 7 crystals with such strongly damped phonons, it was typically a factor of 1.4 from the measured value, and mostly too low. Our tests had no runs at half the displacements."}, "notes": ["The crystal is taken as perfectly ordered, and any mixing of its elements on one kind of site, as in a solid solution, would usually lower the conductivity, and greatly if their masses differ widely.", "The conductivity is a mean over directions, for the perfect lattice as it is at 0 K, whether or not that survives to this temperature.", "The force constants were fitted to the forces in 78 randomly displaced supercells, with Born charges found by perturbation theory with r²SCAN.", "The strongest bonds set the cubic forces' share, which says little of a loosely held atom.", "The carriers' medians are weighted by the heat that each mode carries, and that of the free path needn't be the product of the other two. These medians follow whichever modes still carry the heat, so more scattering can raise them.", "Branches are counted from the lowest at each wavevector.", "The phonons' mesh has 405 wavevectors, and a listed mode's share of the heat is that of all its equivalent wavevectors together. The modes nearest Γ also stand for the longer waves that the mesh misses, so their shares, and those of the lowest frequencies, depend on the mesh. The four-phonon rates are sampled at random, so the lifetime and share of a mode that is scattered mostly that way can be far off.", "Tunnelling between branches is in the conductivity, and is left out of the shares of the heat and of the medians.", "Wavevectors q are in the reciprocal axes of the conventional cell.", "The values leave out spin–orbit coupling.", "The remaining notes are on the crystal's structure and ground state.", "The gap in r²SCAN is typically 20 to 30% too narrow, by our tests."], "caution": "Some of these results are doubtful; see the notes after them.", "structure": {"cell": {"a": 4.75, "c": 9.275}, "sites": [["Mg", "2a", 0, 0, 0], ["Zr", "2a", 0, 0, 0.3316], ["W", "2a", 0, 0, 0.667], ["O", "4c", 0.1906, 0.1906, 0.5149], ["O", "4c", 0.1908, 0.1908, 0.8217], ["O", "4c", 0.2126, 0.2126, 0.1691]], "relaxed_in": "r²SCAN", "starting_structure": "a calculated one from the Alexandria database"}, "values": {"conductivity_W_per_m_K": 2.9, "conductivity_by_axis_W_per_m_K": {"a": 3.1, "b": 3.1, "c": 2.5}, "isotopically_pure_conductivity_W_per_m_K": 3.0, "conductivity_in_100_nm_grains_W_per_m_K": 2.6, "conductivity_by_axis_within_one_100_nm_grain_W_per_m_K": {"a": 2.8, "b": 2.8, "c": 2.3}, "frequency_below_which_heat_is_carried_in_100_nm_grains_cm-1": {"50%": 81, "90%": 259}, "percent_of_heat_by_the_lowest_three_branches_in_100_nm_grains": 36, "lattice_thermal_diffusivity_mm2_per_s": 1.1, "isochoric_heat_capacity_MJ_per_m3_K": 2.67, "heat_carriers": {"median_free_path_nm": null, "median_speed_km_per_s": 3.1, "median_lifetime_ps": null, "percent_of_heat_capacity_that_carries_half_the_heat": null}, "frequency_below_which_heat_is_carried_cm-1": {"50%": 75, "90%": 239}, "percent_of_heat_by_frequency_cm-1": {"0 to 50": 27, "50 to 100": 39, "100 to 150": 16, "150 to 200": 5, "200 to 250": 4, "250 to 300": 4, "300 to 350": 2, "over 350": 3}, "percent_of_heat_by_branch": {"1": 11, "2": 7, "3": 17, "4": 16, "5": 26, "6": 1, "7 to 54": 22}, "modes_that_carry_the_most_heat": [{"branch": 5, "at": "q = (1/9, 0, 0)", "equivalent_wavevectors": 4, "frequency_cm-1": 48, "speed_km_per_s": 5.8, "lifetime_ps": null, "percent_of_heat": null}, {"branch": 5, "at": "q = (1/9, 0, 1/5)", "equivalent_wavevectors": 8, "frequency_cm-1": 71, "speed_km_per_s": 6.5, "lifetime_ps": null, "percent_of_heat": null}, {"branch": 4, "at": "q = (1/9, 0, 0)", "equivalent_wavevectors": 4, "frequency_cm-1": 41, "speed_km_per_s": 5.0, "lifetime_ps": null, "percent_of_heat": null}, {"branch": 5, "at": "q = (0, 0, 1/5)", "equivalent_wavevectors": 2, "frequency_cm-1": 55, "speed_km_per_s": 7.5, "lifetime_ps": null, "percent_of_heat": null}, {"branch": 1, "at": "q = (1/9, 0, 0)", "equivalent_wavevectors": 4, "frequency_cm-1": 28, "speed_km_per_s": 3.5, "lifetime_ps": null, "percent_of_heat": null}, {"branch": 3, "at": "q = (1/9, 1/9, 0)", "equivalent_wavevectors": 4, "frequency_cm-1": 39, "speed_km_per_s": 3.1, "lifetime_ps": null, "percent_of_heat": null}, {"branch": 4, "at": "q = (1/9, 0, 1/5)", "equivalent_wavevectors": 8, "frequency_cm-1": 51, "speed_km_per_s": 4.1, "lifetime_ps": null, "percent_of_heat": null}, {"branch": 3, "at": "q = (4/9, 1/3, 1/5)", "equivalent_wavevectors": 16, "frequency_cm-1": 80, "speed_km_per_s": 3.6, "lifetime_ps": null, "percent_of_heat": null}], "heat_capacity_weighted_anharmonic_linewidth_percent_of_frequency": 5.7, "cubic_forces_at_classical_thermal_displacements_percent_of_harmonic": 14, "four_phonon_percent_of_heat_carrying_phonons_scattering": 18, "tunnelling_percent_of_conductivity": 23}, "ground_state": {"method": "r²SCAN", "program": "dft", "energy_above_hull_meV_per_atom": 73, "magnetic_order": "none"}, "notes_on_the_results": {"notes": ["Each supercell was also run at half its displacements. The harmonic constants were fitted to the combination of both sets of forces in which the quartic ones cancel.", "In a piezoelectric crystal single modes' lifetimes are sensitive to the dynamical quadrupoles, which are left out. So the listed modes have no lifetimes or shares of the heat, and only the speed is given for the carriers.", "The conductivity would be 26% higher without four-phonon scattering, and 2% lower in the relaxation-time approximation.", "Our own correction for the longest sound waves, which phono3py's mesh samples poorly, gives 10% of the conductivity.", "The grains' walls are taken to scatter every phonon. The conductivity in grains includes 0.69 W/(m K) of tunnelling, which was calculated again with the walls' scattering added to the modes' widths. The values by axis within one grain include tunnelling.", "Tunnelling isn't calculated again for the mean values without four-phonon scattering and with one isotope of each element, but is held at 0.68 W/(m K).", "By the fitted force constants, the lowest optical mode at Γ is 29 cm⁻¹, moving the atoms mostly perpendicular to c, with 52% of its kinetic energy on W and 47% on Zr; and the lowest mode of the waves that double the cell, at M, is 23 cm⁻¹, moving the atoms mostly perpendicular to c, with 49% of its kinetic energy on Zr and 49% on W. Under 40 cm⁻¹ the fit can be off by tens of cm⁻¹, and can hide a weak instability. A mode can be low because its atoms are heavy, so these shares needn't show which atom is held most loosely.", "At 300 K its phonons are strongly damped. Heat then also shifts their frequencies, which is left out, and can change the value by a third or more.", "A separate calculation of its harmonic spectrum, by frozen waves, found no imaginary mode at its own wavevectors."]}, "run_times": {"this_property": ["Drawing of randomly displaced supercells: 2 s on 4 vCPUs (AMD EPYC).", "r²SCAN single point, 22 runs: from 17 s (54 atoms, 6 k-points) to 23 s (54 atoms, 2×2×2 k-mesh) on 4 vCPUs (AMD EPYC), summing to 7.6 min.", "r²SCAN single point, 60 runs: from 7 s (90 atoms, 4 k-points) to 20 s (90 atoms, 6 k-points) on 16 vCPUs (AMD EPYC), summing to 14 min.", "r²SCAN DFPT permittivity and Born charges with their ground state (18 atoms, 64 k-points, further k-points of its own for the field's response): 13 s on 16 vCPUs (AMD EPYC).", "r²SCAN single point, 78 runs: from 30 s (90 atoms, 6 k-points) to 3.5 min (90 atoms, 2×2×2 k-mesh) on 4 vCPUs (Intel Xeon), summing to 1.8 h.", "phono3py and FourPhonon, phonon Boltzmann transport with three-phonon scattering and randomly sampled four-phonon processes, after a fit of force constants to given forces (18 atoms, 405 three-phonon q-points): 5.0 min on 16 vCPUs (Intel Xeon).", "Together these used 13 vCPU-hours."]}}